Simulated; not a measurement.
{"formula": "La4Ni3O8", "space_group": "I4/mmm", "property": "barrier to an ion's migration", "of": {"ion": "La", "charge": 3, "mechanism": "interstitial", "path": "the easiest"}, "method": {"name": "r²SCAN+U (U = 2.4 eV on Ni) in a supercell, on paths from nudged elastic bands in the learned potential PET-OMat", "program": "The DFT code, with UPET 0.3.1 and ASE 3.30 for the paths", "known_error": "For insulators' own interstitials we have compared only four barriers with measurements, and plain r²SCAN was 0.2 to 0.4 eV too low for F in three fluorites, and 0.06 for Ag in AgBr; the highest of those barriers is about 1.0 eV; none of those tests was on a magnet."}, "notes": ["The barrier is the least energy, above the lowest form of one isolated interstitial, at which the hops that were found join into an endless path. The energy to make the interstitial, its binding to other defects, and zero-point motion are left out.", "The potential's own figures and the hops' lengths come from structures that the learned potential PET-OMat relaxed and DFT didn't. The potential was trained on PBE, and has no notion of charge.", "Fixed settings of the search for hops, unless a run says otherwise: BFGS relaxes the defect's forms to 0.015 eV/Å or for 150 steps, whichever comes first. Each hop is first relaxed halfway along, in up to 5 of the roomiest ways past the atoms in between. Only hops that may bear on a barrier, and a few more, get a band, by one of those ways. Another way gets one only if its middle lies below that band's top, so a lower way can be missed. A band starts with 5 to 9 images between its ends, and has springs of 1 eV/Å² and the improved tangent. FIRE moves it to 0.3 eV/Å or for 25 steps, and then, with its top image climbing and looser limits for the others, to 0.04 eV/Å or for 80 steps. A band that passes a resting place is split there. A top image that hasn't settled is then moved on its own, by BFGS. A hop is given up if its ends relax to other places, if over 0.12 eV/Å is left on its top image, or if an atom jumps over 2.2 Å between images. In a larger cell BFGS relaxes each form and saddle to 0.01 eV/Å or for 110 steps, with a saddle kept from moving along its unstable mode, or along its band if none is found. It counts as lost there if its fastest atom's distance to one of its 4 nearest neighbours changes by over 0.3 Å. Any band still running 120 minutes into the search is stopped, and so is any relaxation at 180 minutes.", "Fixed settings of the denser bands in PET-OMat: up to 12 hops that still have no saddle, and may decide the easiest path or the barrier that was asked for, get such bands from two starts, and keep the lower. Those have 7 to 35 images between their ends, whatever number the run has set, and springs of 5 eV/Å². FIRE moves them whole for up to 250 steps, and only then do their top images climb, by BFGS. They are given up 220 minutes into the search, and in this potential the search's other two limits on time are 180 minutes longer than usual.", "Fixed settings of DFT's correction of a hop: it takes up to 10 quasi-Newton steps, which start from the potential's force constants and move no atom over 0.2 Å. They end once the next is predicted to change the energy by under 0.02 eV, or 0.06 after the last that is allowed, and that change is added. A saddle whose first forces reach 0.15 eV/Å (rms) is also tested by a step off it, if any step is left.", "The remaining notes are on the crystal's structure and ground state.", "In our tests on oxides, the gap in r²SCAN with a U missed measured ones by 0.5 eV on average, and was about as often too wide as too narrow.", "r²SCAN+U can choose the wrong magnetic order, or give one to a crystal that really has none."], "caution": "The crystal's structure or ground state is in some doubt; see the notes after the results.", "structure": {"cell": {"a": 4.026, "c": 25.648}, "sites": [["La", "4e", 0, 0, 0.2993], ["La", "4e", 0, 0, 0.4339], ["Ni", "2a", 0, 0, 0], ["Ni", "4e", 0, 0, 0.1196], ["O", "4c", 0, 0.5, 0], ["O", "4d", 0, 0.5, 0.25], ["O", "8g", 0, 0.5, 0.1252]], "relaxed_in": "r²SCAN+U (U = 2.4 eV on Ni)", "starting_structure": "a measured one from the Crystallography Open Database"}, "values": {"barrier_eV": 4.12, "path_crosses_the_crystal": "in the ab plane", "hops_calculated_in_DFT": [{"between": "two like interstitial sites", "atoms_move_in_step": false, "atoms_move_by_Å": [3.09, 2.89], "saddle_above_the_lowest_form_eV": 4.12}, {"between": "two like interstitial sites", "atoms_move_by_Å": [2.91, 2.9], "saddle_above_the_lowest_form_eV": 4.4}, {"between": "two like interstitial sites", "atoms_move_in_step": false, "atoms_move_by_Å": [2.9, 2.89], "saddle_above_the_lowest_form_eV": 4.43}, {"between": "two like interstitial sites", "length_Å": 4.03, "direction": "along a", "saddle_above_the_lowest_form_eV": 4.99}], "energy_above_the_lowest_form_eV": {"the form that turned up along a path": 0.0, "form A": 0.51}, "neighbours_of_the_ion_that_moves_farthest": {"at_the_limiting_saddle": "4 O at 2.21 to 2.25 Å and 1 Ni at 2.98 Å", "nearest_other_atom_there": "O at 3.15 Å", "nearest_O_there_had_they_not_moved": "1.94 to 2.14 Å"}, "by_the_learned_potential_alone": {"barrier_without_size_correction_eV": 3.26, "energies_along_the_limiting_hop_without_size_correction_eV": [0.51, 0.51, 0.51, 0.51, 0.52, 0.47, 0.45, 0.44, 0.45, 0.51, 0.52, 0.51, 0.61, 0.95, 1.64, 2.55, 3.13, 3.23, 3.22, 3.21, 3.2, 3.21, 3.2, 3.14, 3.14, 3.17, 3.26, 3.11, 2.23, 1.28, 0.74, 0.53, 0.46, 0.49, 0.54, 0.54, 0.54], "limiting_hop_bows_by_Å": 0.4}}, "ground_state": {"method": "r²SCAN+U", "program": "dft", "energy_above_hull_meV_per_atom": 122, "magnetic_order": "antiferromagnetic"}, "notes_on_the_results": {"notes": ["The supercell has 60 atoms and repeats every 8.1 Å, with the crystal's lattice held. The interstitial is made by adding La³⁺, against a uniform background charge, so no polaron goes with it. A real interstitial may take a lower charge than that.", "As the potential relaxes it in this supercell, without DFT, the interstitial can rest in several forms. The lowest turned up only along one of the paths, and is at (0.00, 0.00, 0.16), with 4 O at 2.26 to 2.33 Å and 1 Ni at 2.83 Å (1 atom of Ni has moved 1.9 Å). Form A, which is 0.51 eV higher, is at (0.00, 0.00, 0.18), with 1 Ni at 2.43 Å and 8 O at 2.44 to 2.59 Å (1 atom of Ni has moved 1.0 Å).", "The barrier isn't corrected for the strain between the defect and its periodic copies, which is often worth 0.1 eV. The potential's correction, from a cell of 300 atoms (16.4 Å), wasn't applied, since its energies shift there against each other by up to 1.27 eV, which is more than strain would explain, so the cell's size may matter more than usual. With the larger cell's energies, the potential's own barrier would go from 3.26 to 2.75 eV. No elastic band was run there, and its forms and saddles were only relaxed again, so one of them may have turned into another. By a sum over point charges, the charge's interaction with its copies makes the barrier too low by about 1.1 eV divided by the static permittivity, which wasn't calculated.", "In the potential, and before any correction for the cell's size, the limiting hop has a resting place on the way, 0.13 eV below the saddle.", "The supercell's net moment is 0.0 μB with the interstitial at rest, and 0.0 at the saddle. Each was started from one pattern of spins, and other states of the spins or orbitals, which weren't searched, could shift the barrier.", "On the potential's interstitial and saddle, r²SCAN+U found forces of 0.51 eV/Å (rms). Relaxing them in r²SCAN+U moved atoms by up to 0.28 Å. That took 3 steps for the interstitial and 4 steps for the saddle.", "No barrier is given for all three directions, since the search in the learned potential found no path in all three directions among the hops of up to 5.5 Å that it screened. Longer hops, and paths by way of any but the lowest few resting places, weren't tried.", "The potential's own barrier is rough, as any over 3 eV is, since a potential learns few cells that are so squeezed. PET-OMat learned the oxides and fluorides of Ni with a Hubbard U. PET-OMat takes no spins as input, and learned mostly from parallel ones.", "In the supercell the potential has 3.26 eV for the saddle that limits its own easiest path, and on the same structures, with no atom moved, a second potential, MACE-MPA-0, has 3.50 eV.", "The search follows a limited number of forms and hops, and can miss a lower path. Of 6 candidate hops, all were followed to a saddle, and 2 of those proved to be several hops in a row.", "The remaining notes are on the crystal's structure and ground state.", "The lowest calculated mixture of competing phases rests on the fitted energy of Ni, with which that metal's compounds are usually off by 0.1 eV for each of its atoms, and seldom by over 0.3. Alloys and other metal-rich compounds of Ni are left out in r²SCAN+U, and one of them might lower the mixture."]}, "run_times": {"this_property": ["The learned potential PET-OMat, relaxations and nudged elastic bands for an interstitial's hops, then single points of the smaller cell in MACE-MPA-0 (61 atoms, at least 6 paths, minima and saddles relaxed again with 301 atoms): 3.1 h on 16 vCPUs (AMD EPYC).", "The learned potential PET-OMat, finite-difference Hessian to precondition DFT's steps, 6 runs (61 atoms): 32 to 57 s each on 4 vCPUs (AMD EPYC), summing to 4.7 min.", "r²SCAN+U single point, 30 runs (61 atoms, 9 k-points, spin-polarised, charged cell): 42 to 80 s each on 16 vCPUs (AMD EPYC), summing to 30 min.", "Together these used 59 vCPU-hours."]}}